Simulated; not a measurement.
{"material": "amorphous As₈Se₆₅Te₂₇", "family": "infrared chalcogenide glasses", "design": {"base": "Se", "second": "Te", "second_percent": 27, "third": "As", "third_percent": 8, "fourth": null, "fourth_percent": 0}, "nominal_atomic_percent": {"As": 8.0, "Se": 65.0, "Te": 27.0}, "method": "One cell of this glass, which learned potentials quenched from the melt and DFT then relaxed. One cell's values scatter about the glass's. The melts were cooled under a load, which was chosen to bring six trial glasses near their measured densities. So fast a quench leaves more disorder than a real glass has, and the composition may really crystallise or unmix. VASP then calculated the cells in r²SCAN+rVV10 at one k-point, without spin. A cell counts as relaxed if no force is over 0.15 eV/Å. A learned potential proposes how the ions follow a strain or a field, and directions in which it slides are pinned. That can leave one cell's modulus a fifth too high. The moduli are Voigt's averages, an upper bound. Neighbours are counted within 0.4 Å of the sum of their covalent radii but not across four-membered rings, and their means are over the atoms. The mean bond length averages each kind of bond's median. The formation energy is from the elements' crystals and molecules, whose runs had their own cutoff and k-meshes, with no correction. The electrons' responses are plain r²SCAN's. The spectrum is of independent electrons on a finer mesh, with the empty bands raised by HSE06's shift. Tauc's line is fitted where α is 100,000 to 400,000 per cm. The index is at 1550 nm, from that spectrum alone. The index leaves out the defects' absorption, below the Tauc gap or under 0.25 eV in r²SCAN. A nearly gapless cell's index can be a fifth from the others'.", "check_against_measurements": {"summary": "Against measurements on chalcogenide films and glasses, this method's mean error, and its root-mean-square error in a change, were: density 3% low and 4% (32 cases, and 1 with no value); Young's modulus 14% low and 20% (32 cases); index 7% high and 11% (18 cases); dielectric constant κ 4% high and 24% (8 cases, and 2 with no value); Tauc gap 22% low and 29% (27 cases). Over amorphous materials of all sorts, they were 1% high and 2% for 50 bond lengths, and 1% high and 13% for 53 coordination numbers. Between like materials the Tauc gap did no better than predicting no change. There were too few cases to judge dielectric constant κ. No formation energy or thermal conductivity was compared.", "properties": {"density": {"bar": "met", "least_change_taken_as_resolved": "10%"}, "Young's modulus": {"bar": "missed, with an error in a change of 20%, against a bar of 13% and 44% for predicting no change", "least_change_taken_as_resolved": "22%"}, "refractive index": {"bar": "missed, with an error in a change of 11%, against a bar of 3.5% and 22% for predicting no change", "least_change_taken_as_resolved": "13%"}, "mean bond length": {"bar": "missed, with an error in a change of 2.7% among films, against a bar of 2% and 22% for predicting no change", "least_change_taken_as_resolved": "4%"}, "mean coordination number": {"bar": "missed, with an error in a change of 13% (15% among films), against a bar of 10% and 69% for predicting no change", "least_change_taken_as_resolved": "17%"}}, "failed": {"Tauc gap, between like materials": "an error in a change of 29%, against a bar of 9% and 24% for predicting no change"}}, "atoms_in_the_cell": {"As": 8, "Se": 65, "Te": 27}, "density_g_per_cm3": 4.783, "youngs_modulus_gpa": 14.128, "mean_coordination": 2.14, "mean_bond_length_angstrom": 2.507, "formation_energy_ev_per_atom": 0.081, "bulk_modulus_gpa": 11.913, "shear_modulus_gpa": 5.424, "failures": [], "structure_from_the_learned_potential": {"cubic_cell_side_angstrom": 14.642, "positions_angstrom": {"As": [[9.56, 5.593, 6.779], [10.172, 8.633, 12.309], [3.098, 13.443, 11.53], [13.894, 3.546, 10.973], [9.956, 12.355, 6.862], [6.299, 7.246, 13.095], [4.247, 3.994, 3.948], [8.867, 2.029, 3.935]], "Se": [[4.677, 6.176, 3.038], [7.437, 8.464, 11.48], [7.202, 5.903, 6.572], [2.361, 11.792, 4.035], [2.553, 10.599, 9.548], [0.116, 9.34, 2.249], [0.617, 11.577, 2.387], [3.737, 4.879, 6.127], [3.438, 8.341, 12.516], [13.526, 14.372, 4.11], [13.988, 2.331, 1.616], [8.955, 10.271, 13.626], [10.113, 3.396, 12.692], [7.371, 8.523, 3.382], [4.354, 11.156, 6.652], [8.831, 11.309, 10.027], [10.755, 2.172, 2.324], [4.049, 0.617, 10.246], [12.833, 10.843, 12.322], [8.458, 13.601, 1.675], [13.278, 5.612, 12.08], [3.0, 0.144, 13.522], [13.793, 12.58, 9.178], [7.613, 3.99, 3.644], [7.311, 0.847, 2.447], [0.096, 4.445, 8.852], [10.983, 0.493, 8.729], [6.609, 4.874, 12.45], [12.429, 8.832, 13.414], [14.268, 14.615, 1.883], [1.468, 6.428, 0.759], [10.765, 11.109, 8.747], [1.171, 3.267, 12.331], [10.615, 4.283, 1.298], [7.593, 0.902, 11.195], [11.746, 6.399, 10.499], [1.628, 8.749, 0.455], [9.954, 7.934, 7.339], [12.5, 2.835, 5.997], [9.526, 9.282, 3.872], [5.108, 11.973, 11.777], [7.689, 2.35, 7.561], [3.44, 5.039, 10.086], [6.015, 1.789, 14.559], [5.868, 3.189, 8.775], [4.726, 8.877, 6.107], [11.668, 11.51, 5.369], [8.16, 10.768, 6.282], [10.859, 9.074, 1.965], [14.342, 13.93, 13.114], [6.899, 6.874, 8.834], [1.528, 3.126, 1.354], [1.802, 3.82, 3.64], [10.021, 5.38, 4.399], [1.164, 7.785, 7.197], [9.862, 6.591, 13.612], [7.025, 14.088, 5.373], [1.819, 14.037, 7.27], [9.814, 0.003, 14.555], [10.373, 11.015, 0.732], [11.439, 13.218, 3.755], [4.025, 2.826, 7.318], [4.179, 14.254, 8.084], [13.002, 12.344, 14.184], [8.01, 7.142, 0.274]], "Te": [[13.404, 8.355, 9.644], [2.542, 8.063, 5.102], [9.174, 2.778, 10.435], [7.204, 14.384, 7.853], [0.561, 10.316, 7.976], [2.344, 5.842, 12.348], [12.503, 14.51, 11.078], [12.819, 0.518, 7.053], [4.01, 5.545, 0.631], [4.378, 7.112, 8.907], [3.978, 13.356, 2.803], [1.619, 1.4, 5.437], [9.022, 13.687, 12.269], [0.469, 0.092, 9.46], [4.14, 2.353, 12.879], [6.238, 12.555, 13.955], [12.285, 4.332, 8.088], [12.814, 5.494, 1.704], [4.958, 10.444, 0.67], [6.617, 11.159, 8.278], [6.944, 4.213, 0.309], [12.061, 1.759, 13.177], [1.526, 9.877, 11.82], [4.417, 0.437, 4.933], [6.116, 10.8, 3.117], [12.463, 8.125, 6.979], [12.652, 6.106, 4.459]]}}, "structure_relaxed_by_dft": {"cubic_cell_side_angstrom": 14.715, "positions_angstrom": {"As": [[9.743, 5.848, 7.284], [10.59, 8.922, 12.353], [3.212, 13.817, 11.577], [14.338, 3.459, 11.108], [9.672, 12.124, 6.685], [6.537, 7.182, 13.556], [3.795, 4.334, 4.15], [8.602, 1.736, 3.923]], "Se": [[4.414, 6.414, 3.051], [7.437, 8.507, 11.758], [7.465, 6.087, 6.942], [2.408, 11.531, 3.948], [2.566, 11.007, 9.821], [0.471, 8.74, 2.446], [0.292, 11.007, 2.955], [3.208, 5.12, 6.346], [3.673, 8.657, 12.604], [13.741, 13.919, 4.067], [14.086, 2.011, 1.532], [9.431, 10.47, 13.85], [9.685, 3.462, 13.097], [7.293, 8.506, 3.141], [4.405, 11.381, 6.712], [8.847, 11.193, 10.164], [10.774, 2.024, 2.7], [4.084, 0.799, 10.088], [13.194, 11.163, 11.87], [8.589, 13.312, 1.606], [13.125, 5.295, 12.196], [3.211, 0.631, 13.387], [13.203, 13.423, 8.998], [7.221, 3.593, 3.474], [7.277, 0.406, 2.322], [0.144, 4.41, 8.966], [9.949, 1.259, 7.897], [6.822, 4.945, 12.683], [12.89, 9.207, 13.15], [14.422, 14.407, 1.883], [1.556, 6.455, 0.135], [10.72, 11.397, 8.796], [1.625, 3.854, 12.349], [10.573, 3.976, 1.426], [7.748, 0.454, 11.365], [11.862, 6.273, 10.513], [1.983, 8.732, 0.528], [10.481, 8.187, 7.207], [13.162, 2.051, 6.324], [9.47, 9.021, 3.829], [5.217, 12.276, 11.672], [7.278, 2.616, 7.371], [3.639, 5.607, 10.164], [6.07, 1.824, 0.001], [5.535, 3.415, 8.682], [4.839, 9.16, 5.932], [11.548, 11.25, 5.372], [8.025, 10.32, 6.532], [11.053, 8.975, 2.09], [14.095, 14.589, 12.499], [7.246, 7.165, 9.678], [1.464, 3.054, 1.461], [1.435, 4.209, 3.549], [10.106, 5.029, 5.035], [1.581, 7.931, 7.762], [10.226, 6.779, 13.503], [7.102, 14.044, 5.423], [1.41, 13.897, 6.78], [9.977, 14.467, 14.692], [10.877, 11.014, 0.922], [11.529, 12.904, 3.695], [3.657, 2.964, 7.303], [4.415, 14.501, 7.982], [13.399, 12.751, 13.703], [8.527, 7.242, 0.323]], "Te": [[13.439, 8.313, 9.849], [2.528, 8.303, 5.398], [9.212, 2.476, 10.803], [7.086, 14.654, 7.786], [0.694, 10.301, 8.249], [2.055, 6.515, 12.073], [11.85, 0.813, 11.231], [11.839, 14.654, 7.02], [4.291, 5.253, 0.8], [4.804, 7.587, 9.11], [3.529, 13.283, 2.427], [1.484, 1.297, 5.205], [9.386, 13.37, 12.34], [0.658, 0.024, 9.052], [4.659, 2.848, 12.81], [6.434, 12.835, 13.813], [12.533, 3.85, 8.081], [12.557, 5.567, 2.02], [5.313, 10.554, 0.343], [6.511, 11.26, 8.361], [7.071, 4.091, 0.758], [11.851, 2.129, 13.64], [1.711, 10.176, 12.12], [3.98, 0.52, 4.324], [6.171, 10.831, 2.909], [12.995, 7.839, 7.155], [12.653, 5.064, 4.697]]}}, "run_times": ["melt and quench on a learned NEP in LAMMPS, and an anneal on PET-MAD-S 1.6, 6 runs (100 atoms): 1,087 to 1,155 s each on 4 vCPUs (AMD EPYC).", "r²SCAN+rVV10 relaxation in VASP, 6 runs (100 atoms): 2,101 to 3,347 s each on 16 vCPUs (AMD EPYC).", "r²SCAN response to a field in VASP, 3 runs (100 atoms): 3,262 to 6,682 s each on 16 vCPUs (AMD EPYC).", "r²SCAN+rVV10 elastic constants in VASP, 5 runs (100 atoms): 1,095 to 2,572 s each on 16 vCPUs (AMD EPYC).", "HSE06 levels in VASP, 3 runs (100 atoms): 244 to 383 s each on 16 vCPUs (AMD EPYC).", "r²SCAN optical spectrum in VASP, 3 runs (100 atoms): 394 to 1,042 s each on 16 vCPUs (AMD EPYC, Intel Xeon).", "r²SCAN+rVV10 force constants in VASP, 2 runs (100 atoms): 674 to 761 s each on 16 vCPUs (AMD EPYC)."]}